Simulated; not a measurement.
{"material": "amorphous Sn₆₄Ga₂₀Si₁₆ oxide", "nominal_atomic_percent": {"Ga": 6.9, "O": 65.52, "Si": 5.52, "Sn": 22.07}, "how_its_cells_were_made": "The learned potential PET-MAD-S 1.6 cooled 6 melts of about 100 atoms (starting temperature 3200 to 3600 K) at 70 to 79 K/ps, with its pressure corrected to DFT's, to 45% of their starting temperature, and then to 300 K in a few ps. VASP, in r²SCAN+rVV10 without spin, then relaxed each glass's atoms and volume at 0 K. Springs kept the hot anions from pairing. So fast a quench leaves more disorder than a real glass has, and the composition may really crystallise or unmix.", "cell": "Number 5 of 6. One cell's values scatter about the glass's.", "atoms_in_the_cell": {"Ga": 6, "O": 65, "Si": 6, "Sn": 22}, "structure": {"method": "A learned potential's quench, last relaxed in r²SCAN+rVV10 by our DFT code.", "cubic_cell_side_angstrom": 10.785, "positions_angstrom": {"Ga": [[0.32, 6.14, 1.69], [0.52, 10.33, 5.4], [7.82, 7.32, 10.16], [4.34, 2.79, 1.24], [1.78, 5.81, 8.03], [3.22, 1.33, 4.08]], "O": [[8.62, 1.1, 9.51], [6.22, 3.02, 1.1], [5.85, 5.04, 5.71], [0.1, 6.15, 7.34], [10.12, 6.62, 3.2], [2.93, 2.83, 10.74], [9.33, 2.29, 1.55], [6.7, 6.09, 9.23], [7.88, 8.28, 3.55], [3.58, 1.53, 8.51], [9.24, 7.85, 6.46], [2.17, 2.81, 4.98], [4.83, 9.47, 10.24], [10.46, 9.48, 3.82], [6.45, 1.81, 7.78], [8.71, 8.38, 0.97], [9.65, 7.39, 9.76], [5.45, 8.6, 2.28], [7.79, 3.5, 10.01], [9.91, 4.9, 1.12], [10.01, 2.23, 7.64], [0.88, 8.18, 5.85], [0.92, 1.47, 9.87], [7.89, 4.42, 7.28], [10.44, 10.05, 1.29], [1.6, 7.56, 8.81], [0.34, 3.51, 3.01], [2.49, 5.23, 9.76], [8.15, 10.66, 6.08], [1.99, 5.29, 1.68], [3.92, 4.85, 3.86], [8.28, 6.2, 4.94], [6.36, 7.65, 6.96], [8.5, 4.24, 3.2], [1.72, 3.88, 7.62], [7.15, 8.83, 9.32], [7.41, 6.15, 0.86], [3.31, 6.14, 6.92], [10.12, 4.23, 5.53], [4.97, 4.37, 8.73], [10.47, 10.03, 7.22], [3.4, 9.25, 5.81], [7.27, 0.02, 1.15], [7.68, 2.25, 5.32], [10.63, 9.52, 9.67], [6.11, 9.69, 5.06], [4.42, 0.16, 3.1], [2.62, 8.28, 3.41], [4.34, 1.09, 5.7], [3.42, 7.16, 0.56], [0.63, 7.8, 0.96], [1.8, 0.12, 3.93], [4.54, 1.06, 0.46], [8.22, 0.54, 3.5], [4.62, 7.18, 4.74], [10.26, 1.26, 5.12], [3.25, 2.6, 2.68], [4.55, 7.69, 8.69], [2.48, 9.92, 0.79], [6.25, 5.74, 3.19], [4.45, 4.77, 0.77], [5.27, 10.13, 7.74], [1.52, 0.8, 6.59], [2.53, 10.05, 8.86], [1.49, 5.81, 4.65]], "Si": [[8.68, 0.99, 4.96], [3.08, 5.61, 0.47], [5.16, 5.67, 4.34], [5.63, 8.95, 8.84], [10.18, 8.63, 0.18], [9.76, 3.69, 2.21]], "Sn": [[10.44, 0.54, 8.75], [2.14, 4.16, 3.5], [8.12, 2.72, 8.2], [2.99, 8.44, 9.96], [7.8, 1.83, 0.46], [2.71, 0.79, 10.31], [8.81, 9.77, 2.51], [5.32, 10.25, 1.29], [0.6, 2.74, 6.21], [8.01, 4.25, 5.32], [8.09, 6.32, 2.78], [3.21, 3.44, 8.86], [2.64, 7.35, 5.37], [10.39, 6.37, 5.34], [4.5, 9.12, 3.97], [6.31, 4.74, 10.64], [5.4, 6.03, 7.57], [6.2, 0.54, 6.33], [7.56, 8.33, 5.57], [10.58, 8.12, 7.98], [1.3, 9.54, 2.49], [3.29, 0.03, 7.14]]}}, "density": {"method": "The volume that VASP's r²SCAN+rVV10 gave after the learned potential's quench.", "known_error": "It was 4% from the measured density (root mean square) in 45 oxide glasses and dense films.", "g_per_cm3": 5.61}, "thermal_conductivity": {"method": "Calculated by the harmonic theory of Allen and Feldman, in r²SCAN+rVV10 without spin, by our plane-wave PAW DFT code. That relaxed the cell's atoms again at its volume, to 0.003 eV/Å, and found its force constants by perturbation theory, at 500 eV and Γ. They were interpolated to 4×4×4 wavevectors, with the long-ranged forces of the Born charges. A mode's diffusivity sums its couplings to the others by the heat flux, and we gave that sum's delta function a Gaussian's standard deviation of 1.2 meV, which is four spacings of the lower half of the modes. The modes have Bose–Einstein statistics, and the structure is frozen at every temperature. Anharmonicity, the long free paths of sound waves, any electrons' heat and a film's interfaces are left out.", "known_error": "It usually reads low, and it failed its check on films. For about 55 bulk oxide glasses at room temperature, it gave a median 0.8 of the measured value, and 0.65 to 1.1 for eight in ten. About a quarter of those were measured as diffusivities, which we multiplied by our own heat capacities. For 19 oxide and nitride films the median was 0.8 too, but that range was 0.5 to 1.6, and it predicted the changes between one laboratory's films no better than assuming none. In–Zn and In–Ga–Zn oxides read 0.45 to 0.75, and no oxide of Hf or Zr could be checked. Other temperatures are nearly unchecked, and the cold values can be much lower still, as Si₃N₄'s was at 100 K.", "at_300_k_w_per_m_k": 0.728, "along_x_y_and_z_at_300_k_w_per_m_k": [0.718, 0.708, 0.758], "by_temperature_w_per_m_k": {"100 K": 0.393, "150 K": 0.527, "200 K": 0.619, "250 K": 0.683, "300 K": 0.728, "400 K": 0.784, "500 K": 0.816, "600 K": 0.834}}, "dielectric_response": {"method": "Perturbation theory in r²SCAN+rVV10 by our DFT code, on a shifted 2×2×2 mesh, with the ions' part from the harmonic modes at Γ. One soft mode can dominate that part in a cell.", "known_error": "These weren't themselves checked against measurements. In 356 oxide cells both constants were a median 2% above those of a method in VASP, whose static constant erred by about 25% against measured oxides. That one was 1.6 to 1.8 times too high for five of nine films with much La or Zr, and only 0.4 to 0.6 of the four highest measured constants, those of Nb₂O₅, SrTa₂O₆, LaLuO₃ and a bismuth borate.", "electronic_dielectric_constant": 3.74, "static_dielectric_constant": 12.3, "mean_born_charges_e": {"Ga": 3.1, "O": -1.97, "Si": 3.38, "Sn": 4.06}}, "run_times": ["r²SCAN+rVV10 relaxation, perturbation theory with a field and Allen–Feldman sums in our DFT code (99 atoms): 573 s on 16 vCPUs (AMD EPYC)."]}